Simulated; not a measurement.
{"material": "amorphous Al₆₀La₄₀ oxide", "family": "amorphous high-κ oxides", "design": {"base": "La", "second": "Al", "second_percent": 60, "third": null, "third_percent": 0, "fourth": null, "fourth_percent": 0, "nitrogen": 0}, "nominal_atomic_percent": {"Al": 24.0, "La": 16.0, "O": 60.0}, "method": "One cell of this glass, which learned potentials quenched from the melt and DFT then relaxed. One cell's values scatter about the glass's. Springs kept the hot anions from pairing. So fast a quench leaves more disorder than a real glass has, and the composition may really crystallise or unmix. VASP then calculated the cells in r²SCAN+rVV10 at one k-point, without spin. A cell counts as relaxed if no force is over 0.15 eV/Å. A learned potential proposes how the ions follow a strain or a field, and directions in which it slides are pinned. That can leave one cell's modulus a fifth too high. The moduli are Voigt's averages, an upper bound. Neighbours are counted within 1.32 times the cation's usual distance to its three nearest anions, and their means are over the cations. The mean bond length averages each kind of bond's median. The formation energy is from the elements' crystals and molecules, whose runs had their own cutoff and k-meshes, with no correction. The electrons' responses are plain r²SCAN's. The spectrum is of independent electrons on a finer mesh, with the empty bands raised by HSE06's shift. Tauc's line is fitted where α is 30,000 to 200,000 per cm, and no gap is given where it ends well below the cells' lowest transitions. The index is at 633 nm, from ε∞ in a finite field, with that spectrum's dispersion.", "check_against_measurements": {"summary": "Against measurements on dense films and bulk glasses of oxides and oxynitrides, this method's mean error, and its root-mean-square error in a change, were: density 1% low and 5% (45 cases); Young's modulus 18% low and 21% (29 cases); index 1% high and 3% (34 cases); dielectric constant κ 3% low and 37% (76 cases); Tauc gap 13% low and 23% (31 cases, and 1 with no value). Over amorphous materials of all sorts, they were 1% high and 2% for 50 bond lengths, and 1% high and 13% for 53 coordination numbers. No formation energy or thermal conductivity was compared.", "properties": {"density": {"bar": "met", "least_change_taken_as_resolved": "12%"}, "Young's modulus": {"bar": "missed, with an error in a change of 21% (23% among films), against a bar of 11% and 64% for predicting no change", "least_change_taken_as_resolved": "26%"}, "refractive index": {"bar": "missed, with an error in a change of 4.1% among films, against a bar of 3.5% and 19% for predicting no change", "least_change_taken_as_resolved": "7%"}, "dielectric constant κ": {"bar": "missed, with an error in a change of 37% (45% among films), against a bar of 15% and 90% for predicting no change", "least_change_taken_as_resolved": "57%"}, "Tauc gap": {"bar": "missed, with an error in a change of 23%, against a bar of 9% and 39% for predicting no change", "least_change_taken_as_resolved": "26%"}, "mean bond length": {"bar": "missed, with an error in a change of 2.7% among films, against a bar of 2% and 22% for predicting no change", "least_change_taken_as_resolved": "4%"}, "mean coordination number": {"bar": "missed, with an error in a change of 13% (15% among films), against a bar of 10% and 69% for predicting no change", "least_change_taken_as_resolved": "17%"}}}, "atoms_in_the_cell": {"Al": 24, "La": 16, "O": 60}, "density_g_per_cm3": 4.547, "youngs_modulus_gpa": 91.101, "mean_coordination": 5.3, "mean_bond_length_angstrom": 2.145, "formation_energy_ev_per_atom": -3.46, "static_dielectric_constant": 14.556, "refractive_index": 1.828, "tauc_gap_ev": 5.781, "bulk_modulus_gpa": 82.912, "shear_modulus_gpa": 34.59, "electronic_dielectric_constant": 3.271, "hse06_gap_between_levels_at_gamma_ev": 5.308, "failures": [], "structure_from_the_learned_potential": {"cubic_cell_side_angstrom": 11.182, "positions_angstrom": {"Al": [[10.483, 0.409, 1.33], [10.632, 9.721, 8.726], [1.808, 6.987, 2.298], [3.678, 3.943, 5.795], [5.202, 10.559, 11.178], [4.512, 2.04, 11.092], [4.343, 2.297, 3.081], [6.159, 10.103, 5.694], [4.69, 4.324, 9.57], [9.114, 3.186, 8.236], [3.249, 10.95, 5.071], [0.93, 8.104, 10.921], [8.606, 5.756, 5.748], [5.998, 5.192, 1.186], [2.45, 6.535, 8.719], [0.944, 0.978, 6.969], [11.151, 7.395, 6.731], [0.28, 1.921, 9.887], [3.568, 5.373, 3.423], [7.458, 5.478, 8.541], [7.986, 8.363, 4.25], [8.243, 8.243, 7.349], [10.676, 1.971, 3.961], [2.454, 3.168, 8.701]], "La": [[8.146, 2.971, 0.234], [3.06, 7.923, 5.635], [10.897, 5.268, 9.859], [8.713, 8.534, 0.422], [7.403, 0.146, 9.258], [1.276, 3.282, 1.525], [7.127, 0.339, 2.78], [2.744, 10.88, 1.781], [3.058, 10.46, 8.781], [9.087, 0.257, 6.043], [0.591, 4.346, 5.837], [0.092, 9.227, 3.587], [7.001, 3.004, 5.288], [5.455, 7.874, 9.634], [9.592, 5.498, 2.595], [5.232, 8.123, 2.127]], "O": [[2.382, 0.144, 6.53], [9.18, 9.978, 9.638], [3.668, 0.911, 3.87], [5.229, 3.649, 6.371], [10.291, 9.874, 1.487], [6.112, 1.204, 11.046], [7.936, 7.396, 5.787], [9.745, 2.102, 9.589], [1.776, 6.704, 10.3], [11.159, 3.611, 3.57], [6.082, 2.322, 3.051], [8.495, 4.416, 9.486], [8.004, 4.769, 7.039], [0.893, 8.443, 5.753], [5.142, 5.552, 2.658], [8.881, 1.084, 1.293], [6.772, 0.469, 5.216], [5.801, 5.452, 8.942], [8.331, 4.791, 4.371], [4.206, 8.977, 0.076], [1.468, 1.522, 8.596], [4.456, 9.947, 5.962], [10.004, 8.392, 7.63], [2.423, 3.277, 6.879], [3.657, 0.385, 10.845], [0.262, 6.974, 3.103], [7.735, 7.222, 8.66], [2.277, 5.287, 2.118], [0.909, 9.355, 9.648], [0.269, 0.888, 2.797], [4.038, 2.656, 9.437], [3.58, 3.601, 3.986], [5.074, 10.619, 1.865], [7.667, 4.755, 1.435], [5.293, 3.947, 0.046], [1.643, 8.463, 1.319], [6.401, 9.12, 4.212], [1.264, 3.434, 10.118], [6.069, 6.794, 0.42], [9.165, 9.619, 4.56], [8.988, 1.611, 4.161], [3.274, 7.261, 3.303], [5.306, 10.328, 9.165], [10.53, 7.284, 11.014], [2.429, 9.806, 3.995], [3.061, 5.555, 5.286], [8.256, 7.637, 2.698], [10.412, 4.165, 0.733], [10.928, 10.998, 7.569], [3.451, 7.88, 8.174], [7.325, 9.725, 7.067], [1.055, 6.359, 7.646], [10.643, 3.871, 7.743], [3.175, 4.928, 8.867], [0.085, 1.748, 5.642], [3.577, 2.237, 1.465], [6.83, 9.735, 11.172], [10.286, 6.195, 5.811], [0.503, 1.055, 0.203], [8.117, 1.954, 7.45]]}}, "structure_relaxed_by_dft": {"cubic_cell_side_angstrom": 11.183, "positions_angstrom": {"Al": [[10.486, 0.388, 1.32], [10.63, 9.713, 8.728], [1.815, 6.986, 2.274], [3.682, 3.952, 5.795], [5.214, 10.577, 0.006], [4.51, 2.056, 11.09], [4.341, 2.301, 3.073], [6.164, 10.111, 5.682], [4.674, 4.335, 9.563], [9.1, 3.192, 8.239], [3.239, 10.959, 5.069], [0.93, 8.113, 10.916], [8.603, 5.741, 5.757], [6.006, 5.21, 1.181], [2.442, 6.542, 8.72], [0.941, 0.964, 6.979], [11.148, 7.39, 6.724], [0.274, 1.905, 9.884], [3.564, 5.382, 3.421], [7.442, 5.484, 8.547], [8.0, 8.352, 4.257], [8.242, 8.248, 7.343], [10.696, 1.936, 3.959], [2.444, 3.17, 8.695]], "La": [[8.141, 2.976, 0.248], [3.066, 7.934, 5.632], [10.899, 5.263, 9.857], [8.691, 8.489, 0.427], [7.438, 0.159, 9.277], [1.273, 3.278, 1.512], [7.141, 0.325, 2.766], [2.728, 10.898, 1.79], [3.067, 10.472, 8.79], [9.085, 0.26, 6.052], [0.587, 4.335, 5.823], [0.08, 9.197, 3.573], [6.99, 2.988, 5.288], [5.454, 7.882, 9.638], [9.603, 5.47, 2.613], [5.215, 8.136, 2.123]], "O": [[2.369, 0.11, 6.541], [9.173, 9.955, 9.639], [3.625, 0.938, 3.87], [5.237, 3.677, 6.38], [10.263, 9.857, 1.481], [6.121, 1.236, 11.044], [7.922, 7.38, 5.79], [9.735, 2.112, 9.602], [1.786, 6.71, 10.313], [11.177, 3.58, 3.565], [6.083, 2.312, 3.037], [8.477, 4.415, 9.492], [8.014, 4.759, 7.059], [0.901, 8.427, 5.744], [5.132, 5.582, 2.638], [8.898, 1.095, 1.29], [6.771, 0.478, 5.201], [5.78, 5.474, 8.938], [8.347, 4.75, 4.392], [4.215, 8.982, 0.081], [1.472, 1.523, 8.595], [4.461, 9.958, 5.942], [10.004, 8.395, 7.62], [2.425, 3.276, 6.873], [3.665, 0.395, 10.849], [0.269, 6.959, 3.084], [7.728, 7.23, 8.658], [2.279, 5.282, 2.109], [0.92, 9.36, 9.638], [0.284, 0.853, 2.785], [4.024, 2.665, 9.442], [3.611, 3.618, 3.983], [5.064, 10.648, 1.877], [7.669, 4.762, 1.442], [5.289, 3.971, 0.039], [1.639, 8.481, 1.317], [6.421, 9.124, 4.193], [1.252, 3.426, 10.116], [6.117, 6.824, 0.427], [9.173, 9.61, 4.585], [9.001, 1.592, 4.163], [3.268, 7.266, 3.294], [5.333, 10.337, 9.2], [10.528, 7.292, 10.981], [2.425, 9.812, 3.988], [3.053, 5.562, 5.277], [8.308, 7.618, 2.72], [10.417, 4.184, 0.736], [10.907, 11.016, 7.596], [3.457, 7.887, 8.18], [7.327, 9.73, 7.053], [1.04, 6.363, 7.66], [10.64, 3.853, 7.731], [3.153, 4.929, 8.865], [0.091, 1.715, 5.639], [3.576, 2.252, 1.46], [6.848, 9.763, 0.077], [10.283, 6.191, 5.8], [0.51, 1.03, 0.195], [8.102, 1.95, 7.466]]}}, "run_times": ["melt and quench on the learned potential PET-MAD-S 1.6 (with VASP's single points, to correct its pressure), 6 runs (100 atoms): 3,745 to 7,754 s each on 4 vCPUs (AMD EPYC, Intel Xeon).", "r²SCAN+rVV10 relaxation in VASP, 6 runs (100 atoms): 420 to 1,288 s each on 16 vCPUs (AMD EPYC, Intel Xeon).", "r²SCAN response to a field in VASP, 4 runs (100 atoms): 1,609 to 2,269 s each on 16 vCPUs (AMD EPYC).", "r²SCAN+rVV10 force constants in VASP, 4 runs (100 atoms): 622 to 1,197 s each on 16 vCPUs (AMD EPYC, Intel Xeon).", "r²SCAN+rVV10 elastic constants in VASP, 6 runs (100 atoms): 1,214 to 2,433 s each on 16 vCPUs (AMD EPYC, Intel Xeon).", "HSE06 levels in VASP, 4 runs (100 atoms): 202 to 430 s each on 16 vCPUs (AMD EPYC, Intel Xeon).", "r²SCAN optical spectrum in VASP, 4 runs (100 atoms): 688 to 1,226 s each on 16 vCPUs (AMD EPYC)."]}